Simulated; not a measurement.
{"material": "R-3m Sb(0001) on Fd-3m Bi₂Ir₂O₇(111)", "family": "joints between two conductors", "design": {"substrate": "Bi2Ir2O7", "film": "Sb", "fit": 1}, "method": "One abrupt interface between two stoichiometric slabs in vacuum, at 0 K, with the film strained to the substrate. Indices are on the axes of each space group's standard setting. Each crystal was relaxed beforehand in r²SCAN+rVV10 in VASP. The learned potential PET-MAD ranked its faces and endings, and with D3 chose the arrangement, and but for magnetic metals and some other magnets set the film's thinning and inner displacements and each slab's far face, which DFT holds as they are. r²SCAN+rVV10 in our DFT code (PAW, 480 eV, dipole correction) relaxed up to 6 Å on each side of the interface, and the same atoms of each slab alone, for up to three pairs of endings. The values are those of the pair with the highest work of separation less the cost of its two cuts, which is the potential's less what the bare slabs gain in DFT.", "check_against_measurements": {"summary": "The works were compared with published values for 30 pairs. The 6 pairs of solid elements, whose values rest on estimated surface energies, were 0.27 J/m² off (root mean square), but the 24 of a metal on a carbide, nitride or boride, mostly measured as liquid drops and then raised by 28% (the median by which the solid metals' calculated surface energies exceed their liquids' measured surface tensions), were 1.3 J/m² too high on average, and their differences hardly beat predicting none (1.15 against 1.26 J/m²). The work functions of 41 faces, nearly all of elements, were 0.31 eV off, and 0.11 eV too low on average. Works between other compounds, and the distance, are unchecked. About a fifth of the library was added after this comparison: most of its magnets, ordered alloys and semimetals, every crystal of over 24 atoms, and those with Pr, Nd or a noble gas.", "properties": {"work of separation": {"bar": "missed, with an error in a change of 1.18 J/m², against a bar of 0.45 and 1.44 for predicting no change", "least_change_taken_as_resolved": "1.45 J/m²"}, "contact potential": {"bar": "missed, with an error in a change of 0.41 eV, against a bar of 0.30 and 0.82 for predicting no change", "least_change_taken_as_resolved": "0.45 eV"}}}, "warnings": ["Nothing tests how far the two crystals would react in time, or whether this interface could be grown. Other faces, endings or oxygen contents can give very different values."], "caution": "Some of these results are doubtful; see the notes after them.", "substrate": {"formula": "Bi2Ir2O7", "space_group": "Fd-3m", "lattice_lengths_A": [10.308, 10.308, 10.308], "face": "(111)", "cells_in_the_ending": 1, "outer_planes_before_relaxing": "O₃, BiIr₃ at 0.5 Å, O₃ at 1.0 Å, O₄ at 2.5 Å", "on_the_relaxed_bare_face": "each element's outermost atom lies at a depth of 0.0 Å for O, 0.2 Å for Bi and 0.5 Å for Ir", "bare_work_function_eV": 3.88}, "film": {"formula": "Sb", "space_group": "R-3m", "lattice_lengths_A": [4.33, 4.33, 11.337], "face": "(0001)", "cells_in_the_ending": 1, "outer_planes_before_relaxing": "Sb, Sb at 1.5 Å", "note": "The lattice lengths are the unstrained crystal's, and the bare levels the strained film's.", "bare_work_function_eV": 4.05}, "fit": "3 cells of Sb(0001) on 1 of Bi₂Ir₂O₇(111), with [1-100] along [10-1], in 46.0 Å² and 68 atoms; the film is strained by −2.8% and −2.8% in the plane and +3.7% along its normal", "values": {"work_of_separation_J_per_m2": 0.98, "shortest_distance_across_A": 2.59, "contact_potential_eV": 0.17}, "standard_errors": {}, "definitions": {"work_of_separation_J_per_m2": "The energy to part the interface into two relaxed slabs, with the film still strained.", "shortest_distance_across_A": "The shortest distance between an atom of the substrate and one of the film.", "contact_potential_eV": "The film's work function less the substrate's, on the bare faces that join."}, "search": ["the learned potential PET-MAD, with D3's dispersion, relaxed 32 placings of 2 pairs of endings, and has a work of separation of 0.97 J/m² for this one", "Bi₂Ir₂O₇ ends, before relaxing and in one cell of its face, in O₃, BiIr₃ at 0.5 Å, O₃ at 1.0 Å, O₄ at 2.5 Å", "Sb ends, before relaxing and in one cell of its face, in Sb, Sb at 1.5 Å"], "other_endings": ["in the same DFT with Bi₂Ir₂O₇ ending in O₄, Bi₃Ir at 1.0 Å, O₄ at 1.9 Å, which ranks 0.30 J/m² behind: contact potential −1.73 eV and work of separation 0.69 J/m², with a bare work function of 5.78 eV for Bi₂Ir₂O₇ and Sb–O nearest across (its joined cell's furthest atom, of O, moved 0.45 Å)"], "bonding": "shortest distance across 2.59 Å (Sb–O, the film's atom first); contacts within 1.17 times their covalent radii and 0.7 Å of both atoms' shortest: Sb–Ir 6.5 per nm² at 2.66 Å, Sb–Bi 2.2 per nm² at 3.32 Å", "structure": {"cell_A": [[7.289, 0.0, 0.0], [-3.644, 6.312, 0.0], [0.0, 0.0, 40.32]], "symbols": "O O O O Bi Bi Bi Ir O O O O O O O Bi Ir Ir Ir O O O O O O O Bi Bi Bi Ir O O O O O O O Bi Ir Ir Ir O O O Sb Sb Sb Sb Sb Sb Sb Sb Sb Sb Sb Sb Sb Sb Sb Sb Sb Sb Sb Sb Sb Sb Sb Sb", "substrate_atoms": 44, "positions_from_the_learned_potential_A": [[5.1, 1.21, 7.28], [3.68, 3.81, 7.28], [2.14, 1.28, 7.28], [-0.0, 4.21, 7.3], [-1.89, 5.05, 8.12], [1.67, 5.42, 8.12], [0.22, 2.15, 8.11], [3.64, 2.1, 8.18], [7.28, 0.0, 8.91], [2.14, 2.94, 9.24], [3.68, 0.38, 9.24], [5.11, 3.0, 9.24], [0.0, 2.48, 10.67], [-1.5, 5.07, 10.67], [1.49, 5.08, 10.67], [-0.0, 0.0, 11.09], [1.82, 3.16, 11.18], [-1.82, 3.16, 11.18], [-0.0, 6.31, 11.18], [3.65, 3.83, 11.66], [5.14, 1.24, 11.67], [2.14, 1.24, 11.67], [1.51, 3.36, 13.14], [-0.01, 5.93, 13.14], [-1.48, 3.33, 13.13], [3.64, 6.31, 13.46], [5.48, 1.1, 14.16], [1.85, 1.01, 14.17], [3.59, 4.2, 14.16], [0.0, 4.21, 14.14], [3.64, 2.1, 15.15], [-1.5, 5.12, 15.12], [-0.04, 2.45, 15.11], [1.54, 5.05, 15.12], [3.63, 4.57, 16.62], [5.79, 0.89, 16.62], [1.51, 0.86, 16.62], [3.65, 2.11, 17.26], [-1.83, 5.23, 17.09], [1.8, 5.29, 17.09], [0.04, 2.11, 17.09], [-0.04, 5.97, 17.49], [1.55, 3.36, 17.5], [-1.51, 3.29, 17.5], [-0.0, 4.22, 33.04], [-2.43, 4.22, 31.48], [-1.22, 2.11, 29.06], [3.64, 2.11, 27.51], [-2.43, 4.22, 25.16], [6.04, 2.12, 23.6], [0.01, 4.22, 21.2], [-2.34, 4.59, 19.63], [-0.0, 0.01, 33.04], [4.86, 0.01, 31.48], [2.43, 4.22, 29.06], [-0.0, 4.22, 27.51], [4.86, 0.01, 25.16], [2.44, 4.18, 23.6], [0.01, 0.01, 21.46], [1.5, 6.06, 19.62], [3.64, 2.11, 33.04], [1.22, 2.12, 31.48], [2.43, 0.01, 29.06], [-0.0, 0.01, 27.51], [1.22, 2.11, 25.16], [2.45, 0.03, 23.6], [3.66, 2.12, 20.76], [0.86, 2.0, 19.62]], "relaxed_positions_A": [[5.1, 1.21, 7.28], [3.68, 3.81, 7.28], [2.14, 1.28, 7.28], [-0.0, 4.21, 7.3], [-1.89, 5.05, 8.12], [1.67, 5.42, 8.12], [0.22, 2.15, 8.11], [3.64, 2.1, 8.18], [7.28, 0.0, 8.91], [2.14, 2.94, 9.24], [3.68, 0.38, 9.24], [5.11, 3.0, 9.24], [0.0, 2.48, 10.67], [-1.5, 5.07, 10.67], [1.49, 5.08, 10.67], [-0.0, 0.0, 11.09], [1.82, 3.16, 11.18], [-1.82, 3.16, 11.18], [-0.0, 6.31, 11.18], [3.65, 3.83, 11.66], [5.14, 1.24, 11.67], [2.14, 1.24, 11.67], [1.5, 3.36, 13.14], [-0.01, 5.93, 13.14], [-1.48, 3.33, 13.14], [3.65, 6.31, 13.47], [5.48, 1.09, 14.16], [1.85, 1.02, 14.17], [3.6, 4.2, 14.17], [0.0, 4.21, 14.13], [3.64, 2.1, 15.13], [-1.49, 5.1, 15.1], [-0.02, 2.46, 15.1], [1.53, 5.05, 15.1], [3.64, 4.56, 16.58], [5.78, 0.88, 16.57], [1.52, 0.86, 16.57], [3.66, 2.1, 17.25], [-1.83, 5.24, 17.07], [1.82, 5.27, 17.08], [0.02, 2.1, 17.07], [-0.02, 5.97, 17.51], [1.55, 3.35, 17.52], [-1.51, 3.3, 17.51], [0.01, 4.22, 33.14], [-2.42, 4.22, 31.58], [-1.21, 2.11, 29.16], [3.65, 2.11, 27.6], [-2.42, 4.22, 25.26], [6.07, 2.12, 23.69], [0.01, 4.22, 21.18], [-2.34, 4.63, 19.61], [0.01, 0.01, 33.14], [4.87, 0.01, 31.58], [2.44, 4.22, 29.16], [0.01, 4.22, 27.6], [4.87, 0.01, 25.26], [2.45, 4.2, 23.69], [0.01, 0.01, 21.52], [1.54, 6.04, 19.61], [3.65, 2.11, 33.14], [1.23, 2.12, 31.58], [2.44, 0.01, 29.16], [0.01, 0.01, 27.6], [1.22, 2.11, 25.26], [2.45, 0.03, 23.69], [3.65, 2.11, 20.57], [0.83, 1.99, 19.6]], "largest_force_eV_per_A": 0.044}, "notes_on_the_results": {"warnings": ["Sb has few states at its Fermi level, which its faces, strain or doping can therefore move, and it's calculated without spin–orbit coupling."]}, "run_times": ["structure search with the learned potential PET-MAD and D3 (68 atoms): 286 s on 16 vCPUs (AMD EPYC).", "r²SCAN+rVV10 relaxation of a slab in our DFT code, 5 runs (24 to 68 atoms): 71 to 600 s each on 16 vCPUs (Intel Xeon).", "r²SCAN+rVV10 single point of a slab in our DFT code, 2 runs (68 atoms): 358 to 372 s each on 60 vCPUs (AMD EPYC, Intel Xeon).", "r²SCAN+rVV10 single point of a slab in our DFT code, 3 runs (24 to 44 atoms): 193 to 283 s each on 16 vCPUs (Intel Xeon)."]}